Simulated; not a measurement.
{"formula": "RbPbAuS2", "space_group": "Cmme", "property": "band gap", "method": {"name": "HSE06, without phonons or spin–orbit coupling, but for the values that name the coupling", "program": "dft", "known_error": "In our tests on 56 compounds of Tl, Pb or Bi, HSE06 without spin–orbit coupling missed the measured gap by 0.5 eV on average, and was usually too wide."}, "notes": ["The change that spin–orbit coupling makes to the gap is from HSE06 made self-consistent with it.", "In our tests on 16 gaps under 4 eV, HSE06 with the coupling was 0.2 eV narrower than measured on average, and it can be 1 eV narrower in an ionic crystal.", "Coordinates of k are in the reciprocal axes of the conventional cell."], "values": {"band_gap_eV": 0.84, "gap_type": "indirect", "valence_top_at": "zone-boundary point k = (0, 1, 0)", "conduction_bottom_at": "Γ", "least_direct_gap_eV": 1.3, "least_direct_gap_at": "zone-boundary point k = (0, 1, 0)", "band_gap_with_spin_orbit_eV": 0.66, "least_direct_gap_with_spin_orbit_eV": 0.99}, "structure": {"cell": {"a": 7.209, "b": 14.897, "c": 5.559}, "sites": [["Rb", "4g", 0, 0.25, 0.2598], ["Pb", "4a", 0.25, 0, 0], ["Au", "4d", 0, 0, 0.5], ["S", "8m", 0, 0.1236, 0.7545]], "relaxed_in": "r²SCAN+rVV10", "starting_structure": "a calculated one from the Alexandria database"}, "ground_state": {"method": "r²SCAN+rVV10", "program": "dft", "energy_above_hull_meV_per_atom": 104, "band_gap_eV": 0.51, "band_gap_with_spin_orbit_eV": 0.35, "magnetic_order": "none"}, "notes_on_the_results": {"notes": ["The coupling changes the ground state's gap by at most a third, and on average narrows its direct gaps by under a third of the least one, so the bands are taken not to be inverted by it."]}, "run_times": {"this_property": ["HSE06 single point with band energies, 3 runs (10 atoms): from 12 s (32 k-points, bands at 1 k-point) to 22 s (48 k-points, bands at 3 k-points) on 16 vCPUs (Intel Xeon), summing to 51 s.", "HSE06+SOC single point (10 atoms, 32 k-points): 78 s on 16 vCPUs (Intel Xeon).", "Together these used 34 vCPU-minutes."]}}